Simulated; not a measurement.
{"formula": "C18H12Br2S4", "space_group": "P2_1/c", "property": "Bader charges", "method": {"name": "r²SCAN+rVV10, with Bader's analysis of the density", "program": "our DFT code", "known_error": "In our tests on over 100 crystals, our DFT code's and VASP's mean charges of an element differed by 0.01 e in the median, and by about 0.3 e at most, in perchlorates, where our DFT code's match a calculation with all the electrons."}, "notes": ["Sites are numbered by element in the order of the structure's list, and are given only where an element's atoms differ by 0.05 e or more.", "A Bader charge is not an oxidation state: in a salt it's usually smaller, and in an alloy it also counts how the atoms share the space.", "Our own script averages the atoms' charges, and gives any maximum of the density on a bond between two like atoms of a non-metal or metalloid to those atoms."], "caution": "The crystal's structure or ground state is in some doubt; see the notes after the results.", "structure": {"cell": {"a": 7.017, "b": 10.275, "c": 13.036, "beta": 107.88}, "sites": [["C", "4e", 0.0381, 0.0548, 0.4785], ["C", "4e", 0.0614, 0.2401, 0.3803], ["C", "4e", 0.0632, 0.6432, 0.099], ["C", "4e", 0.2603, 0.2278, 0.4415], ["C", "4e", 0.2654, 0.5905, 0.5294], ["C", "4e", 0.3083, 0.7415, 0.3832], ["C", "4e", 0.3618, 0.544, 0.6299], ["C", "4e", 0.3848, 0.6773, 0.4909], ["C", "4e", 0.4263, 0.194, 0.936], ["H", "4e", 0.0083, 0.1807, 0.8239], ["H", "4e", 0.1134, 0.5655, 0.4835], ["H", "4e", 0.1771, 0.6894, 0.3335], ["H", "4e", 0.2235, 0.6391, 0.138], ["H", "4e", 0.2639, 0.6575, 0.8903], ["H", "4e", 0.4207, 0.743, 0.3407], ["S", "4e", 0.2905, 0.0931, 0.5253], ["S", "4e", 0.3994, 0.1035, 0.8196], ["Br", "4e", 0.2588, 0.0675, 0.2136]], "relaxed_in": "r²SCAN+rVV10", "starting_structure": "a measured one from the Crystallography Open Database"}, "values": {"mean_charges_e": {"C": -0.09, "H": 0.06, "S": 0.27, "Br": -0.03}, "charges_of_unlike_sites_e": {"C1": -0.2, "C2": -0.01, "C3": 0.0, "C4": -0.2, "C5": 0.05, "C6": -0.02, "C7": -0.32, "C8": 0.05, "C9": -0.18}, "mean_basin_volumes_Å3": {"C": 10.5, "H": 6.7, "S": 24.9, "Br": 35.9}}, "ground_state": {"method": "r²SCAN+rVV10", "program": "our DFT code", "energy_above_hull_meV_per_atom": 194, "magnetic_order": "none"}, "notes_on_the_results": {"notes": ["The remaining notes are on the crystal's structure and ground state.", "Its volume ends 5% smaller than in the measured structure from which it began. The calculation leaves out thermal and zero-point expansion.", "In our tests on crystals of molecules, so narrow a gap in r²SCAN+rVV10 was typically 25 to 40% narrower than HSE06's, which may itself be too narrow."]}, "run_times": {"this_property": ["Our DFT code, r²SCAN+rVV10 single point with Bader charges (72 atoms, 54 k-points): 28 s on 16 vCPUs (AMD EPYC)."]}}